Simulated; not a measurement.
{"formula": "Cu2SnS3", "space_group": "Fdd2", "property": "Bader charges", "method": {"name": "r²SCAN, with Bader's analysis of the density", "program": "our DFT code", "known_error": "In our tests on over 100 crystals, our DFT code's and VASP's mean charges of an element differed by 0.01 e in the median, and by about 0.3 e at most, in perchlorates, where our DFT code's match a calculation with all the electrons."}, "notes": ["A Bader charge is not an oxidation state: in a salt it's usually smaller, and in an alloy it also counts how the atoms share the space.", "Our own script averages the atoms' charges, and gives any maximum of the density on a bond between two like atoms of a non-metal or metalloid to those atoms.", "Electrons between the atoms, as in an electride, count as an atom's unless the density has a maximum there.", "The values leave out spin–orbit coupling.", "The remaining notes are on the crystal's structure and ground state.", "r²SCAN puts Cu's and Ag's filled d levels too high, so such a compound's gap is typically 0.6 to 1.1 eV too narrow, and can close."], "values": {"mean_charges_e": {"Cu": 0.54, "Sn": 1.47, "S": -0.85}, "mean_basin_volumes_Å3": {"Cu": 13.8, "Sn": 19.1, "S": 24.4}}, "structure": {"cell": {"a": 7.661, "b": 23.008, "c": 10.879}, "sites": [["Cu", "8a", 0, 0, 0], ["Cu", "8a", 0, 0, 0.4944], ["Cu", "16b", 0.0063, 0.1666, 0.4924], ["Sn", "16b", 0.0166, 0.3289, 0.4946], ["S", "16b", 0.0023, 0.2548, 0.8626], ["S", "16b", 0.0107, 0.0795, 0.8681], ["S", "16b", 0.0157, 0.4168, 0.8791]], "relaxed_in": "r²SCAN", "starting_structure": "a calculated one from the Alexandria database"}, "ground_state": {"method": "r²SCAN", "program": "our DFT code", "energy_above_hull_meV_per_atom": 21, "magnetic_order": "none"}, "run_times": {"this_property": ["Our DFT code, r²SCAN single point with Bader charges (24 atoms, 189 k-points): 43 s on 16 vCPUs (AMD EPYC)."]}}